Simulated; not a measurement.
{"formula": "NaTlCu2F8", "space_group": "I422", "property": "magnetic ground state among collinear orders", "method": {"name": "r²SCAN", "program": "dft", "known_error": "On insulators without a U in our tests, it told rightly whether a magnet has a net moment or is an antiferromagnet in 124 of 135, missed measured ordered moments by 0.4 μB on average, and gave an order to 9 of 22 that really have none. Its competing phases and elements may have used any of our builds. Put on one zero, their energies agreed within 0.13 meV per atom in nine of ten, but about one magnetic run in fifty ended in another state."}, "notes": ["The moments are spins alone, and a site's is that within a sphere whose radius is about 0.4 of its atom's shortest bond.", "The values with spin–orbit coupling rest on a further run, with no atom moved and the spins started along c. All the others leave it out."], "caution": "Some of these results are doubtful; see the notes after them.", "structure": {"cell": {"a": 5.334, "c": 10.201}, "sites": [["Na", "2a", 0, 0, 0], ["Tl", "2b", 0, 0, 0.5], ["Cu", "4d", 0, 0.5, 0.25], ["F", "16k", 0.1737, 0.3109, 0.622]], "relaxed_in": "r²SCAN", "starting_structure": "a calculated one, made by putting other elements into a structure from the Materials Project or the Crystallography Open Database and relaxing it with the learned potential PET-OMat"}, "values": {"magnetic_order": "antiferromagnetic", "kind_of_order_is_decided_in_this_method": true, "net_moment_μB_per_formula_unit": 0.0, "site_moments_μB": {"Cu": [0.76, -0.76], "F": [0.06, -0.06]}, "with_spin_orbit": {"sizes_of_spin_moments_μB": {"Cu": 0.76}}, "without_it_on_the_same_k_points": {"sizes_of_spin_moments_μB": {"Cu": 0.76}}, "list_of_orders": [{"order": "the ground state's order (spins opposed in none of the Cu–Cu pairs at 3.77 Å and all at 5.10 Å)", "energy_meV_per_magnetic_atom": -2.8}, {"order": "spins opposed in all of the Cu–Cu pairs at 3.77 Å and none at 5.10 Å", "energy_meV_per_magnetic_atom": -1.7}, {"order": "spins opposed in half of the Cu–Cu pairs at 3.77 Å and all at 5.10 Å", "energy_meV_per_magnetic_atom": -1.2}, {"order": "spins opposed in half of the Cu–Cu pairs at 3.77 Å and half at 5.10 Å", "energy_meV_per_magnetic_atom": -1.2}, {"order": "parallel spins", "energy_meV_per_magnetic_atom": 0}]}, "ground_state": {"method": "r²SCAN", "program": "dft", "energy_above_hull_meV_per_atom": 0}, "notes_on_the_results": {"notes": ["By their coarse meshes of k-points, the list's energies can be several meV off.", "Spins are parallel out to 3.77 Å, and opposed in all of the Cu–Cu pairs at 5.10 Å and in none at 5.33 Å. The spins form alternating (001) layers, 5.1 Å apart.", "This is the lowest state found from nine collinear starts. The list's distances and energies, per Cu, are from rougher runs with fewer k-points, on the structure relaxed from parallel spins. With the full k-points, and relaxed only where that promised a gain, this state lies 2.8 meV per Cu below parallel spins. Relaxing this order promised next to no gain, so its structure is the one to which the parallel start relaxed. The list leaves out further states, from −0.9 up.", "Without a U, the gap in r²SCAN of a compound with moments on an open d shell can be several times too narrow."]}}